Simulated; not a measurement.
{"formula": "SrNiRhSn2", "space_group": "P4/nmm", "property": "orbital make-up of the electronic states", "method": {"name": "r²SCAN, with Löwdin's projections of the states", "program": "our DFT code", "known_error": "In our tests on 61 crystals, our DFT code and VASP agreed within 0.05 eV on a centre and 1 point on a share nine times in ten, but another choice of orbitals often changes a share by 10 to 60% of itself, and typically moves a centre by 0.1 eV, or by 0.3 for an early metal's d and 0.7 for a metal's p."}, "notes": ["Our DFT code projects the states on free atoms' orbitals, made orthogonal by Löwdin's method, and our own script averages over energy, so counts and shares are approximate.", "A shell's centre is the mean energy of the middle 80% of its filled states, over all its element's atoms, and its marks are the means around their 10% and 90% points. Its count includes its share of the bonds, so a formally empty shell has one too.", "Energies are from the Fermi level, and states are counted down to −12 eV, or −17 for Sn 5s and Sn 5p. A shell may have gaps between its marks, so its centre is a mean and needn't be a level. Weight in a distant band can pull a mark far out, and the centre too.", "Densities of states are of both spins, and are converged to about 5%, except beside narrow peaks and in dips. Those at the Fermi level are averaged over about 0.1 eV, so beside a steep edge they take in its tail.", "The rest of the states lies in shells that aren't named, such as most elements' outer s, or in no orbital, as between the atoms. Most metals' empty p shells aren't projected on, so their neighbours' counts and shares take in part of that weight.", "The empty d shell of Sr is projected on for the shares, and not for the counts.", "The d shell of Sr is wide enough to take in part of the neighbours' states, so its weight at the Fermi level can be too high.", "These states are calculated without spin–orbit coupling, which would split Sn 5p."], "structure": {"origin_choice": 2, "cell": {"a": 4.472, "c": 10.631}, "sites": [["Sr", "2c", 0.25, 0.25, 0.2476], ["Ni", "2c", 0.25, 0.25, 0.6248], ["Rh", "2a", 0.75, 0.25, 0], ["Sn", "2b", 0.75, 0.25, 0.5], ["Sn", "2c", 0.25, 0.25, 0.8691]], "relaxed_in": "r²SCAN", "starting_structure": "a calculated one from the Open Quantum Materials Database"}, "values": {"filled_shells": {"Ni 3d": {"electrons_per_atom": 9.0, "centre_eV": -1.66, "lower_mark_eV": -2.7, "upper_mark_eV": -0.8}, "Rh 4d": {"electrons_per_atom": 8.5, "centre_eV": -2.36, "lower_mark_eV": -3.9, "upper_mark_eV": -1.2}, "Sn 5s": {"electrons_per_atom": 1.5, "centre_eV": -7.62, "lower_mark_eV": -9.4, "upper_mark_eV": -3.2}, "Sn 5p": {"electrons_per_atom": 3.0, "centre_eV": -2.89, "lower_mark_eV": -5.5, "upper_mark_eV": -0.6}}, "states_at_the_fermi_level_per_eV_per_atom": 0.43, "mean_states_per_eV_per_atom_in_ranges_from_the_fermi_level": {"−1.5 to 0 eV": 0.83, "−0.3 to 0 eV": 0.53, "0 to 0.3 eV": 0.4, "0 to 1.5 eV": 0.46}, "shares_at_the_fermi_level_percent": {"Sn 5p": 35, "Ni 3d": 23, "Sr 4d": 17, "Rh 4d": 14, "Sn 5s": 3, "the rest": 7}, "states_at_the_fermi_level_per_eV_per_atom_of_its_element": {"Sr 4d": 0.37, "Ni 3d": 0.5, "Rh 4d": 0.3, "Sn 5s": 0.037, "Sn 5p": 0.38}}, "ground_state": {"method": "r²SCAN", "program": "our DFT code", "energy_above_hull_meV_per_atom": 0, "magnetic_order": "none"}, "notes_on_the_results": {"notes": ["Within 1.5 eV of the Fermi level the density of states, per eV and atom and averaged over about 0.1 eV, is highest (3.27) at the lower end of that range. Within 1.5 eV of the Fermi level it is lowest (0.32) at the upper end of that range."]}, "run_times": {"this_property": ["Our DFT code, r²SCAN single point with density of states, 2 runs (10 atoms, 256 k-points, 1,575-point k-mesh for the density of states): 21 s each on 16 vCPUs (AMD EPYC).", "Of these, the runs added for the analysis of the shells (methods run: r²SCAN) used 5.6 vCPU-minutes.", "Of these, the runs added for the analysis of the Fermi level (methods run: r²SCAN) used 5.6 vCPU-minutes.", "A calculation may also rest on runs that weren't added for it."]}}